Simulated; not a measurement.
{"film": "amorphous Ga–Zn oxide (Ga:Zn = 1:1)", "defect": "one added F", "method": "Plane-wave PAW DFT in our DFT code, at the one k-point (¼, ¼, ¼) and at the film's own fixed lattice. r²SCAN found the structures, with the middle of a smooth cutoff at 330 eV in the searches and then at 540 eV. HSE06, DD-PBE0 and HISS are single points at those structures, at 510 eV. DD-PBE0 has 1/ε∞ = 0.306 of exact exchange, by the film's calculated ε∞, and HISS is a double range-separated hybrid. An even number of electrons was relaxed without spin, and then tested for a lower magnetic state in r²SCAN, but not in the hybrids. \"HSE06, relaxed\" is no single point, but has each structure converged again in HSE06. At each charge DFT relaxed starting structures about the site. Where a first round of those gave a form of the wanted sort, with an even number of electrons, a learned potential proposed more. The lowest form of that sort was taken, which needn't be the lowest in the cell. Where hops were searched, it then settled, step by step, into any lower minimum that it reaches with its charge kept, either over less than 0.2 eV or, if that minimum is no hop away, by a way no higher than its lowest hop. The film wasn't annealed about it. Only the ion F⁻ was searched, between the film's atoms or in the place of an O that it pushes out. The first starts lay within about 3.5 Å of the chosen O, and were followed wherever they relaxed to. A formation energy has the Fermi level at the same method's conduction edge, counts F from ½F₂ at rest, and has Kumagai and Oba's correction for a charge's images. A site that has no such form, as one that traps nothing, has no value. Two sites that lead to one form count once. Each quantity is over the sites that have it in all the methods shown, if there are at least four, and a method that lacks over a fifth of its sites isn't shown. Any groups are by the metals about the defect's anion, or for a level or a filling about the O that was taken out.", "film's_making": "The film is modelled by 8 cubic, periodic and stoichiometric cells of 162 atoms, with no surface and no hydrogen of their own. A learned potential cooled each from a melt, at 10 K/ps from 1,900 to 700 K, at no pressure. r²SCAN relaxed the cells to zero pressure, though a cube keeps a shear stress of about 1 GPa, and aged them: it put a vacancy (neutral, and +2) or a proton at each O, or a hydride beside each metal atom, relaxed, undid that and relaxed again, and kept any form that was over 0.04 eV lower with no O–O or metal–metal bond. A wider search can still find lower ones. A sputtered or ALD film isn't made so, and its structure may differ.", "known_errors": {"levels": "At 30 sites of ten such defects in three compositions, r²SCAN's search was repeated with up to twice the starts and other random shakes. Of their 55 forms, 51 kept their energy within 0.05 eV. The other four differed by 0.3 to 0.5 eV (20 to 35% of r²SCAN's mean gap), two each way, so a search can miss a lower form. In cells four times as large, relaxed again in r²SCAN at the lower cutoff and with no new search, 55 formation energies moved by 0.13 eV, and 39 levels by 0.12 (root mean squares; both about 9% of that gap). Those of charged added O, of two holes and of two trapped electrons moved by up to 0.5. At the same structures, 16 r²SCAN levels differed in VASP by 0.04 eV, and 47 formation energies by 0.08 (root mean squares; 3 and 6% of that gap)."}, "lab_check": {"levels": "No energy or level of this defect in an amorphous film was compared with a measurement, so those and their trends with composition are unchecked. In crystals, the enthalpies of making ZnF₂ and GaF₃ from their metals' oxides and F₂, with O₂ given off, were compared with measured ones, at 298 K and with r²SCAN's harmonic modes. HSE06's were 2.5% off (0.05 eV for each F; a root mean square), within our bar of 0.2 eV, r²SCAN's and DD-PBE0's 3%, and HISS's 6%. HSE06's gap of amorphous InGaZnO₄ is 21% under measured ones, and DD-PBE0's and HISS's are 8 to 9% over."}, "density_g/cm³": 5.17, "sites": "16 in 8 cells, each an O that was chosen at random, apart from its cell's others", "of_which_had_their_hops_searched,_and_so_could_settle_lower": 16, "mean_gap_eV": {"r²SCAN": 1.71, "HSE06": 2.94, "DD-PBE0": 4.21, "HISS": 3.86, "HSE06, relaxed": 2.97}, "the formation energy at charge −1, in eV": {"sites": 14, "mean": {"r²SCAN": -3.61, "HSE06": -3.67, "DD-PBE0": -4.29, "HISS": -4.33, "HSE06, relaxed": -3.68}, "standard_deviation": {"r²SCAN": 0.27, "HSE06": 0.29, "DD-PBE0": 0.3, "HISS": 0.33, "HSE06, relaxed": 0.29}, "least": {"r²SCAN": -4.16, "HSE06": -4.21, "DD-PBE0": -4.85, "HISS": -4.96, "HSE06, relaxed": -4.22}, "most": {"r²SCAN": -3.15, "HSE06": -3.18, "DD-PBE0": -3.81, "HISS": -3.87, "HSE06, relaxed": -3.19}, "HSE06's_mean_by_the_metals": {"GaZn": "-3.68 at 5 sites", "Zn2": "-3.72 at 4 sites", "Zn3": "-3.83 at 3 sites"}}}